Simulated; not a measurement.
{"formula": "Ba2FeScO5", "space_group": "P2_1/m", "property": "refractive index and optical absorption", "method": {"name": "r²SCAN+U by independent particles, moved to HSE06's gap, without excitons, local fields, phonons or spin–orbit coupling", "program": "dft", "known_error": "We have no test on magnets, and in our tests on 54 other crystals with direct gaps over 1.2 eV, it missed the refractive index measured below the gap by 3% on average."}, "notes": ["In a magnet one shift for all transitions is crude, and those within an ion's own shell, which colour many such crystals, are missing.", "The onsets share the error of HSE06's gap. In our tests on 44 magnetic insulators of 3d metals, HSE06 missed the measured gap, mostly an edge of absorption, by 0.7 eV on average, and was usually too wide.", "The remaining notes are on the crystal's structure and ground state.", "In our tests on oxides, the gap in r²SCAN with a U missed measured ones by 0.5 eV on average, and was about as often too wide as too narrow.", "r²SCAN+U can choose the wrong magnetic order, or give one to a crystal that really has none."], "values": {"refractive_index_at_long_wavelengths": 1.99, "electronic_permittivity": 3.95, "refractive_index_at_589_nm": 2.04, "refractive_index_at_589_nm_by_polarisation": {"along a": 2.03, "at 5° from b": 2.03, "nearly perpendicular to the ab plane": 2.05}, "birefringence_at_long_wavelengths": 0.016, "birefringence_at_589_nm": 0.018, "abbe_number": 28, "onset_of_direct_absorption_at_1_per_μm_eV": 4.24, "onset_above_band_gap_eV": 0.22, "onset_of_direct_absorption_at_10_per_μm_eV": 4.72, "direct_absorption_at_589_nm_per_μm": 0, "efficiency_of_an_ideal_solar_cell_0.5_μm_thick_by_direct_absorption_percent": 0.0}, "structure": {"cell": {"a": 7.171, "b": 5.888, "c": 7.311, "beta": 115.43}, "sites": [["Ba", "2e", 0.1383, 0.25, 0.3659], ["Ba", "2e", 0.6263, 0.25, 0.8837], ["Fe", "2e", 0.6673, 0.25, 0.3403], ["Sc", "2e", 0.1079, 0.25, 0.8786], ["O", "2a", 0, 0, 0], ["O", "2e", 0.384, 0.25, 0.1695], ["O", "2e", 0.791, 0.25, 0.6225], ["O", "4f", 0.2297, 0.004, 0.7445]], "relaxed_in": "r²SCAN+U (U = 2.5 eV on Fe)", "starting_structure": "a guess, made by putting other elements into another crystal's structure, and relaxing or resizing it with learned potentials"}, "ground_state": {"method": "r²SCAN+U", "program": "dft", "energy_above_hull_meV_per_atom": 0, "magnetic_order": "antiferromagnetic"}, "notes_on_the_results": {"notes": ["Every transition is moved up by 1.05 eV, which makes the least direct gap 4.03 eV, as in HSE06. That is also its band gap.", "The transition across r²SCAN+U's least direct gap is forbidden or nearly so: its Kane energy 2|p|²/m is under 0.01 eV. The first transition at that point whose mean Kane energy is 1 eV or more lies 2.76 eV higher.", "Some polarisation reaches 1 per μm at 4.15 eV, and at 4.31 eV all of them do, a spread of 0.15 eV. The first polarisation lies at 35° from a and the last nearly perpendicular to the ab plane, 66° apart. In between, the strongest absorption falls back to 1.3 per μm, at 4.24 eV.", "Up to 11 eV, the mean ε₂, smoothed, has peaks of 3.3 at 5.4 eV, 4.5 at 8.2 eV and 4.4 at 10.0 eV."]}, "run_times": {"this_property": ["HSE06 single point with band energies (36 atoms, 18 k-points, bands at 6 k-points, spin-polarised): 71 s on 32 vCPUs (AMD EPYC).", "r²SCAN+U single point with independent-particle optics, 2 runs (36 atoms, 90 k-points, spin-polarised): 2.1 min (1 k-point for the optics, 139 empty bands) and 61 min (195 empty bands) on 16 vCPUs (AMD EPYC).", "Together these used 17 vCPU-hours."]}}